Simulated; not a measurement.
{"formula": "Ti4Ru5Sn", "space_group": "P4/mmm", "property": "Mössbauer parameters", "of": {"nucleus": "99Ru"}, "method": {"name": "r²SCAN", "program": "dft", "known_error": "In our tests its isomer shifts missed 11 measured ones by 0.06 mm/s on average, of a range of 1.9."}, "notes": ["The parameters are for atoms at rest. Velocities are for the γ ray of 89.4 keV. The coupling is eQVzz, for the excited level's tabulated quadrupole moment Q of +231 mb (Stone, IAEA, INDC(NDS)-0833, 2021). A site's number counts its element's sites in the structure's order.", "The isomer shift is against Ru metal, from the density at the nucleus by a straight line that is fitted to the measured shifts of 11 sites. Four of those are complex ions, which we calculated in salts of our own choice. We haven't compared this nucleus's calculated couplings with measured ones.", "Spin–orbit coupling is left out, which can move the gradients at and beside Sn. In our tests it moved some heavy elements' by next to nothing, and Bi's in Bi₂Se₃ by over half."], "structure": {"cell": {"a": 3.093, "c": 15.459}, "sites": [["Ti", "2g", 0, 0, 0.0985], ["Ti", "2g", 0, 0, 0.2962], ["Ru", "1c", 0.5, 0.5, 0], ["Ru", "2h", 0.5, 0.5, 0.1971], ["Ru", "2h", 0.5, 0.5, 0.3926], ["Sn", "1b", 0, 0, 0.5]], "relaxed_in": "r²SCAN", "starting_structure": "a calculated one from the Alexandria database"}, "values": {"sites": {"Ru1": {"isomer_shift_mm_per_s": 0.01, "quadrupole_coupling_mm_per_s": -0.15, "Vzz_1e21_V_per_m2": -1.95, "asymmetry": 0, "Vzz_axis": "along c"}, "Ru2": {"isomer_shift_mm_per_s": 0.01, "quadrupole_coupling_mm_per_s": -0.11, "Vzz_1e21_V_per_m2": -1.36, "asymmetry": 0, "Vzz_axis": "along c"}, "Ru3": {"isomer_shift_mm_per_s": -0.36, "quadrupole_coupling_mm_per_s": -0.19, "Vzz_1e21_V_per_m2": -2.41, "asymmetry": 0, "Vzz_axis": "along c"}}, "mean_isomer_shift_mm_per_s": -0.14}, "ground_state": {"method": "r²SCAN", "program": "dft", "energy_above_hull_meV_per_atom": 56, "magnetic_order": "none"}, "notes_on_the_results": {"notes": ["By Löwdin's projections, Ru1's d orbitals hold 7.42 electrons, and dxy + dx²−y² − (dxz + dyz)/2 − dz² is 0.00, with z along the axis of Vzz; Ru2's d orbitals hold 7.41 electrons, and dxy + dx²−y² − (dxz + dyz)/2 − dz² is +0.01, with z along the axis of Vzz; Ru3's d orbitals hold 7.58 electrons, and dxy + dx²−y² − (dxz + dyz)/2 − dz² is −0.06, with z along the axis of Vzz. These counts move charge from anions to cations, so they compare only between sites with like neighbours, and to about 0.03 electron. A positive imbalance makes Vzz more positive, but uneven p orbitals, which aren't counted, often outweigh it."]}, "run_times": {"this_property": ["r²SCAN single point with electric field gradients, 2 runs (10 atoms): 16 s (2,704 k-points) and 16 s (1,350 k-points) on 16 vCPUs (AMD EPYC).", "r²SCAN single point (10 atoms, 576 k-points): 27 s on 4 vCPUs (AMD EPYC).", "Together these used 10 vCPU-minutes."]}}